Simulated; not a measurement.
{"formula": "Ac2BiHO", "space_group": "I-4m2", "property": "Bader charges", "method": {"name": "r²SCAN, with Bader's analysis of the density", "program": "our DFT code", "known_error": "In our tests on over 100 crystals, our DFT code's and VASP's mean charges of an element differed by 0.01 e in the median, and by about 0.3 e at most, in perchlorates, where our DFT code's match a calculation with all the electrons."}, "notes": ["A Bader charge is not an oxidation state: in a salt it's usually smaller, and in an alloy it also counts how the atoms share the space.", "Our own script averages the atoms' charges, and gives any maximum of the density on a bond between two like atoms of a non-metal or metalloid to those atoms.", "Electrons between the atoms, as in an electride, count as an atom's unless the density has a maximum there.", "The values leave out spin–orbit coupling."], "caution": "The crystal's structure or ground state is in some doubt; see the notes after the results.", "structure": {"cell": {"a": 4.264, "c": 13.431}, "sites": [["Ac", "4e", 0, 0, 0.3515], ["Bi", "2a", 0, 0, 0], ["O", "2c", 0, 0.5, 0.25], ["H", "2d", 0, 0.5, 0.75]], "relaxed_in": "r²SCAN", "starting_structure": "a calculated one from the Alexandria database"}, "values": {"mean_charges_e": {"Ac": 1.93, "Bi": -1.67, "O": -1.47, "H": -0.72}, "mean_basin_volumes_Å3": {"Ac": 25.3, "Bi": 46.1, "O": 15.6, "H": 9.9}}, "ground_state": {"method": "r²SCAN", "program": "our DFT code", "energy_above_hull_meV_per_atom": 1, "magnetic_order": "none"}, "notes_on_the_results": {"notes": ["The remaining notes are on the crystal's structure and ground state.", "The ground state's bands, in r²SCAN, touch or overlap only slightly, and that functional can close a real gap.", "Spin–orbit coupling takes the ground state's density of states at the Fermi level from 0.03 to 0.07 per eV per atom."]}, "run_times": {"this_property": ["Our DFT code, r²SCAN single point with Bader charges (5 atoms, 800 k-points): 10 s on 4 vCPUs (AMD EPYC)."]}}